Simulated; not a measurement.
{"formula": "Ag2CdSnSe3S", "space_group": "Cm", "property": "Bader charges", "method": {"name": "r²SCAN+rVV10, with Bader's analysis of the density", "program": "our DFT code", "known_error": "In our tests on over 100 crystals, our DFT code's and VASP's mean charges of an element differed by 0.01 e in the median, and by about 0.3 e at most, in perchlorates, where our DFT code's match a calculation with all the electrons."}, "notes": ["A Bader charge is not an oxidation state: in a salt it's usually smaller, and in an alloy it also counts how the atoms share the space.", "Our own script averages the atoms' charges, and gives any maximum of the density on a bond between two like atoms of a non-metal or metalloid to those atoms.", "The values leave out spin–orbit coupling.", "The remaining notes are on the crystal's structure and ground state.", "The ground state's two gaps alone don't show whether spin–orbit coupling has inverted the bands.", "r²SCAN+rVV10 puts Cu's and Ag's filled d levels too high, so such a compound's gap is typically 0.6 to 1.1 eV too narrow, and can close."], "values": {"mean_charges_e": {"Ag": 0.35, "Cd": 0.85, "Sn": 1.35, "Se": -0.69, "S": -0.84}, "mean_basin_volumes_Å3": {"Ag": 23.3, "Cd": 21.8, "Sn": 21.0, "Se": 32.0, "S": 27.5}}, "structure": {"cell": {"a": 8.291, "b": 8.4, "c": 7.368, "beta": 123.91}, "sites": [["Ag", "4b", 0, 0.2329, 0], ["Cd", "2a", 0.497, 0, 0.4807], ["Sn", "2a", 1.0028, 0, 0.487], ["Se", "2a", 0.6323, 0, 0.2278], ["Se", "4b", 0.1203, 0.2435, 0.7353], ["S", "2a", 0.1244, 0, 0.2531]], "relaxed_in": "r²SCAN+rVV10", "starting_structure": "a calculated one from the Open Quantum Materials Database"}, "ground_state": {"method": "r²SCAN+rVV10", "program": "our DFT code", "energy_above_hull_meV_per_atom": 18, "magnetic_order": "none"}, "run_times": {"this_property": ["Our DFT code, r²SCAN+rVV10 single point with Bader charges (8 atoms, 180 k-points): 59 s on 4 vCPUs (AMD EPYC)."]}}